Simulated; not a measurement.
{"formula": "Ce15B8N25", "space_group": "R-3c", "property": "relaxed structure and ground state", "method": {"name": "PBEsol", "program": "VASP 6.6.1", "in_general": "The crystal is relaxed with density functional theory in VASP, a plane-wave PAW code, using PBEsol, a GGA functional, with spin. DFT starts from a learned potential's guess (PET-MAD or PET-OMat) where that lies near the starting structure, and from the starting structure too where the guess goes far. A few collinear magnetic orders are tried wherever a moment survives, and the relaxation keeps the starting symmetry unless such an order lowers it. All this is at 0 K, for perfectly ordered crystals, without zero-point energy, spin–orbit coupling, a Hubbard U or long-range dispersion forces. VASP gives the energies, forces and stresses, and our own optimiser moves the atoms and the cell, with the stress corrected for the finite cutoff."}, "notes": ["Ce's 4f electrons are in the valence. Functionals often place such levels poorly, and we haven't tested PBEsol on them."], "values": {"volume_Å3_per_atom": 12.09, "density_g_per_cm3": 7.26, "formation_energy_eV_per_atom": -1.498, "band_gap_eV": 0.0, "magnetic_order": "none"}, "structure": {"cell": {"a": 13.954, "c": 20.648}, "sites": [["Ce", "18e", 0.1489, 0, 0.25], ["Ce", "36f", 0.0018, 0.2632, 0.8385], ["Ce", "36f", 0.0179, 0.1598, 0.0709], ["B", "12c", 0, 0, 0.1644], ["B", "36f", 0.0261, 0.4647, 0.6264], ["N", "6b", 0, 0, 0], ["N", "36f", -0.0016, 0.2035, 0.9563], ["N", "36f", 0.0065, 0.4797, 0.4227], ["N", "36f", 0.0202, 0.1124, 0.8353], ["N", "36f", 0.0493, 0.4598, 0.8198]], "relaxed_in": "PBEsol", "starting_structure": "a measured one from the Crystallography Open Database", "before_relaxation": {"space_group": "R-3c", "cell": {"a": 14.5, "c": 21.155}, "sites": [["Ce", "18e", 0.1494, 0, 0.25], ["Ce", "36f", 0.0018, 0.2597, 0.8373], ["Ce", "36f", 0.0161, 0.158, 0.0719], ["B", "12c", 0, 0, 0.165], ["B", "36f", 0.029, 0.469, 0.626], ["N", "6b", 0, 0, 0], ["N", "36f", 0.003, 0.207, 0.957], ["N", "36f", 0.0077, 0.4833, 0.4203], ["N", "36f", 0.0147, 0.1063, 0.8333], ["N", "36f", 0.044, 0.453, 0.821]]}}, "measured": ["The calculation began from the structure of COD 1511691 (Gaude et al., Journal of Solid State Chemistry, 1985, doi:10.1016/0022-4596(85)90311-1)."], "notes_on_the_results": {"notes": ["Relaxed Ce₁₅B₈N₂₅: space group R-3c, 96 atoms in the primitive cell, 12.09 Å³ per atom, 7.26 g/cm³", "Neighbours: Ce1 has 8 N at 2.38 to 2.73 Å, 4 B (2 at 2.72 and 2 at 2.73 Å) and 10 Ce at 3.56 to 3.70 Å. Ce2 has 8 N at 2.24 to 2.77 Å, 5 B (3 at 2.76 to 2.94 and 2 at 3.66 to 3.86 Å) and 9 Ce at 3.52 to 3.87 Å. Ce3 has 9 N at 2.27 to 2.94 Å, 5 B (3 at 2.84 to 2.91 and 2 at 3.71 to 3.83 Å) and 9 Ce at 3.52 to 3.87 Å. B1 has 3 N at 1.45 Å. B2 has 3 N (1 at 1.45, 1 at 1.47 and 1 at 1.48 Å) and 4 Ce at 2.72 to 2.84 Å. N1 has 6 Ce at 2.57 Å. N2, N3, N4 and N5 have 1 B at 1.45 to 1.48 Å and 5 Ce at 2.24 to 2.94 Å.", "Formation energy: −1.498 eV per atom, from fcc Ce (space group Fm-3m), α-rhombohedral B (space group R-3m) and N₂ molecules.", "Magnetism: no moments. No lower state came from starting with parallel spins. The relaxation ended with a net 0.36 μB in its cell of 96 atoms, which counts as only a trace, so the final run had no spin.", "Band gap (PBEsol): none, so it is a metal. The density of states at the Fermi level, averaged over about 0.1 eV, is 0.82 per eV per atom."]}, "run_times": {"this_calculation": ["The learned potential PET-MAD, first guess at the structure, which DFT may not use (96 atoms): 20 s on 4 vCPUs (AMD EPYC).", "VASP, PBEsol single point, 4 runs (96 atoms): from 3.2 h (4 k-points, spin-polarised, light settings) to 9.6 h (50 k-points) on 32 vCPUs, summing to 23 h.", "The learned potential PET-OMat, finite-difference Hessian to precondition DFT's relaxation, 2 runs (96 atoms): 16 to 21 s each on 4 vCPUs.", "VASP, PBEsol relaxation (96 atoms, 3×3×3 k-mesh, spin-polarised, 7 steps): 7.9 h on 32 vCPUs (Intel Xeon).", "VASP, PBEsol relaxation, unfinished (96 atoms, 3×3×3 k-mesh, spin-polarised): 5.0 h on 32 vCPUs (AMD EPYC).", "VASP, PBEsol single point with band energies (96 atoms, 50 k-points, bands at 27 k-points): 2.6 h on 32 vCPUs (AMD EPYC).", "Together these used 1237 vCPU-hours."]}}